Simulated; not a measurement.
{"formula": "IrBiSb", "space_group": "P2_1/c", "property": "Mössbauer parameters", "of": {"nucleus": "121Sb"}, "method": {"name": "r²SCAN", "program": "dft", "known_error": "In our tests its isomer shifts missed 16 measured ones by 0.5 mm/s on average, and its quadrupole couplings missed 83 measured ones of various elements, three of them Sb's, by 10% in the median."}, "notes": ["The parameters are for atoms at rest. Velocities are for the γ ray of 37.13 keV. The coupling is eQVzz, for the ground level's tabulated quadrupole moment Q of −543 mb (Stone, IAEA, INDC(NDS)-0833, 2021).", "The isomer shift is against InSb, from the density at the nucleus by a straight line that is fitted to the measured shifts of 16 sites. In our tests that line put InSb itself at +0.47 mm/s, and not at zero. How well it ranks similar crystals hasn't been tested.", "Spin–orbit coupling is left out, which can move the gradients at and beside Ir, Bi and Sb. In our tests it moved some heavy elements' by next to nothing, and Bi's in Bi₂Se₃ by over half.", "The remaining notes are on the crystal's structure and ground state.", "The crystal lies 73 meV per atom above another structure of this formula, one from Alexandria in space group P2_1/c too but with its atoms arranged differently."], "values": {"sites": {"Sb": {"isomer_shift_mm_per_s": 0.13, "quadrupole_coupling_mm_per_s": 8.21, "Vzz_1e21_V_per_m2": -18.7, "asymmetry": 0.31, "Vzz_axis": "at 39° to its shortest bond (to Ir)"}}}, "structure": {"cell": {"a": 6.6, "b": 5.805, "c": 7.591, "beta": 96.49}, "sites": [["Ir", "4e", 0.214, 0.0007, 0.116], ["Bi", "4e", 0.4345, 0.731, 0.8992], ["Sb", "4e", 0.0628, 0.1861, 0.3891]], "relaxed_in": "r²SCAN", "starting_structure": "a calculated one from the Alexandria database"}, "ground_state": {"method": "r²SCAN", "program": "dft", "energy_above_hull_meV_per_atom": 73, "magnetic_order": "none"}, "notes_on_the_results": {"notes": ["By Löwdin's projections, Sb's valence shell holds 1.68 s and 3.24 p electrons, of which the p orbital along the axis of Vzz holds 1.17 electrons, and the two across it 1.03 each on average. These counts move charge from anions to cations, so they compare only between sites with like neighbours, and to about 0.03 electron. In our tests an imbalance of under 0.2 electron followed the gradient poorly. In a few test crystals an s electron was worth about −19 mm/s of shift, and a p electron +1."]}, "run_times": {"this_property": ["r²SCAN single point with electric field gradients, 2 runs (12 atoms): 18 s (336 k-points) and 34 s (630 k-points) on 16 vCPUs (Intel Xeon).", "r²SCAN single point (12 atoms, 336 k-points): 31 s on 16 vCPUs (Intel Xeon).", "Together these used 22 vCPU-minutes."]}}